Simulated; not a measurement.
{"formula": "MgNi4As2", "space_group": "P4_2/mnm", "property": "orbital make-up of the electronic states", "method": {"name": "r²SCAN, with Löwdin's projections of the states", "program": "our DFT code", "known_error": "In our tests on 61 crystals, our DFT code and VASP agreed within 0.05 eV on a centre and 1 point on a share nine times in ten, but another choice of orbitals often changes a share by 10 to 60% of itself, and typically moves a centre by 0.1 eV, or by 0.3 for an early metal's d and 0.7 for a metal's p."}, "notes": ["Our DFT code projects the states on free atoms' orbitals, made orthogonal by Löwdin's method, and our own script averages over energy, so counts and shares are approximate.", "A shell's centre is the mean energy of the middle 80% of its filled states, over all its element's atoms, and its marks are the means around their 10% and 90% points. Its count includes its share of the bonds, so a formally empty shell has one too.", "Energies are from the Fermi level, and states are counted down to −12 eV, or −17 for As 4s and As 4p. A shell may have gaps between its marks, so its centre is a mean and needn't be a level. Weight in a distant band can pull a mark far out, and the centre too.", "Densities of states are of both spins, and are converged to about 5%, except beside narrow peaks and in dips. Those at the Fermi level are averaged over about 0.1 eV, so beside a steep edge they take in its tail.", "The rest of the states lies in shells that aren't named, such as most elements' outer s, or in no orbital, as between the atoms. Most metals' empty p shells aren't projected on, so their neighbours' counts and shares take in part of that weight."], "values": {"filled_shells": {"Ni 3d": {"electrons_per_atom": 8.9, "centre_eV": -2.09, "lower_mark_eV": -4.0, "upper_mark_eV": -0.8}, "As 4s": {"electrons_per_atom": 1.7, "centre_eV": -12.62, "lower_mark_eV": -13.5, "upper_mark_eV": -7.5}, "As 4p": {"electrons_per_atom": 4.1, "centre_eV": -5.1, "lower_mark_eV": -7.0, "upper_mark_eV": -1.7}}, "states_at_the_fermi_level_per_eV_per_atom": 0.5, "mean_states_per_eV_per_atom_in_ranges_from_the_fermi_level": {"−1.5 to 0 eV": 1.21, "−0.3 to 0 eV": 0.56, "0 to 0.3 eV": 0.49, "0 to 1.5 eV": 0.37}, "shares_at_the_fermi_level_percent": {"Ni 3d": 68, "As 4p": 22, "As 4s": 2, "the rest": 8}, "states_at_the_fermi_level_per_eV_per_atom_of_its_element": {"Ni 3d": 0.6, "As 4s": 0.036, "As 4p": 0.38}}, "structure": {"cell": {"a": 7.146, "c": 3.644}, "sites": [["Mg", "2a", 0, 0, 0], ["Ni", "8i", 0.1652, 0.5782, 0], ["As", "4f", 0.2733, 0.2733, 0]], "relaxed_in": "r²SCAN", "starting_structure": "a calculated one, made by putting other elements into a structure from the Materials Project or the Crystallography Open Database and relaxing it with the learned potential PET-OMat"}, "ground_state": {"method": "r²SCAN", "program": "our DFT code", "energy_above_hull_meV_per_atom": 11, "magnetic_order": "none"}, "notes_on_the_results": {"notes": ["Within 1.5 eV of the Fermi level the density of states, per eV and atom and averaged over about 0.1 eV, is highest (2.32) at −1.30 eV. It stays above half of that from −2.98 to −0.93 eV, which reaches beyond those 1.5 eV. Within 1.5 eV of the Fermi level it is lowest (0.13) at +1.10 eV."]}, "run_times": {"this_property": ["Our DFT code, r²SCAN single point with density of states (14 atoms, 250 k-points, 1,458-point k-mesh for the density of states): 22 s on 16 vCPUs (AMD EPYC)."]}}